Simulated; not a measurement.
{"formula": "V5GaSi2", "space_group": "I4/mcm", "property": "relaxed structure and formation energy", "method": {"name": "r²SCAN", "program": "dft", "known_error": "On alloys and other crystals with few anions or none in our tests, it missed measured formation enthalpies by 0.05 eV per atom and volumes by 1.5% on average. Its competing phases and elements may have used any of our builds. Put on one zero, their energies agreed within 0.13 meV per atom in nine of ten, but about one magnetic run in fifty ended in another state."}, "notes": ["A learned potential took the relaxation's first steps, and DFT finished it. No distortion of lower symmetry was looked for, except any that an order of spins or orbitals brings, so the crystal may be unstable against one.", "The hull is built from a list of measured and predicted phases of these elements, in the same method. Most of those were relaxed by a learned potential and then loosely by DFT, which in a few left the potential's cell as it was.", "In our tests the cohesive energies of 22 transition metals missed by 0.4 eV per atom on average, and a compound carries its elements' errors in proportion.", "The states at the Fermi level are averaged over about 0.1 eV.", "A label such as V1 counts that element's sites, in the structure's order.", "The formation energy is relative to bcc V, α-Ga and diamond Si.", "Our list of phases has no other structure of this formula, so none was compared."], "structure": {"cell": {"a": 6.225, "c": 10.977}, "sites": [["V", "4c", 0, 0, 0], ["V", "16l", 0.1646, 0.6646, 0.1503], ["Ga", "4a", 0, 0, 0.25], ["Si", "8h", 0.3673, 0.8673, 0]], "relaxed_in": "r²SCAN", "before_relaxation": {"source": "a calculated one from the Alexandria database", "space_group": "I4/mcm", "cell": {"a": 6.258, "c": 11.051}, "sites": [["V", "4c", 0, 0, 0], ["V", "16l", 0.1638, 0.6638, 0.1504], ["Ga", "4a", 0, 0, 0.25], ["Si", "8h", 0.3667, 0.8667, 0]]}}, "values": {"formation_energy_eV_per_atom": -0.477, "energy_above_hull_meV_per_atom": 37, "cohesive_energy_eV_per_atom": 4.92, "band_gap_eV": 0.0, "states_at_fermi_level_per_eV_per_atom": 0.4, "unenhanced_sommerfeld_coefficient_mJ_per_K2_per_mol_of_atoms": 0.94, "density_g_per_cm3": 5.94, "volume_Å3_per_atom": 13.29, "magnetic_order": "none", "dimensions_of_bonding": 3, "is_polar": false, "nearest_neighbours_Å": {"Si–Si": 2.34, "V–Si": 2.43, "V–Ga": 2.57}, "neighbours": {"V1": "4 Si at 2.43 Å, 2 Ga at 2.74 Å and 8 V at 2.85 Å", "V2": "3 Si (1 at 2.43 and 2 at 2.49 Å), 2 Ga at 2.57 Å and 11 V at 2.65 to 3.30 Å", "Ga": "10 V (8 at 2.57 and 2 at 2.74 Å)", "Si": "1 Si at 2.34 Å and 8 V (4 at 2.43 and 4 at 2.49 Å)"}, "shortest_distances_of_other_pairs_Å": {"Ga–Si": 3.67}, "lowest_mixture_of_other_formulas": [{"formula": "V5Si3", "space_group": "I4/mcm", "share_of_atoms": 0.5, "formation_energy_eV_per_atom": -0.622, "structure_is_from": "the Materials Project"}, {"formula": "VGa", "space_group": "P4/mmm", "share_of_atoms": 0.25, "formation_energy_eV_per_atom": -0.301, "structure_is_by_analogy": true}, {"formula": "V3Si", "space_group": "Pm-3n", "share_of_atoms": 0.25, "formation_energy_eV_per_atom": -0.509, "structure_is_from": "the Materials Project"}], "energy_above_that_mixture_meV_per_atom": 37}, "notes_on_the_results": {"notes": ["The relaxed crystal is itself among the listed phases, one from Alexandria.", "No lower state came from starting with parallel or opposed spins."]}, "run_times": {"relaxation_and_ground_state": ["The learned potential PET-OMat, first guess at the structure, which DFT may not use (16 atoms): 8 s on 4 vCPUs (AMD EPYC).", "r²SCAN single point, 6 runs (16 atoms): from 12 s (200 k-points, light settings) to 31 s (200 k-points, spin-polarised, light settings) on 4 vCPUs, summing to 2.1 min.", "r²SCAN single point, 4 runs (16 atoms, 200 k-points, spin-polarised, light settings): 13 to 24 s each on 16 vCPUs (AMD EPYC), summing to 65 s.", "r²SCAN relaxation (16 atoms, 200 k-points, 6 steps): 12 s on 16 vCPUs (AMD EPYC).", "r²SCAN single point with band energies (16 atoms, 200 k-points, bands at 112 k-points): 14 s on 16 vCPUs (AMD EPYC).", "Together these used 33 vCPU-minutes."]}}